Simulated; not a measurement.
{"title": "CCl₄(g) → CCl₃* + Cl*, at two atoms of one trimer (bare As and bare As) on GaAs(111)B-2×2", "sort": "dissociative adsorption", "process": "epitaxy on GaAs from the vapour, or its doping, pretreatment or contamination", "equation": "CCl₄(g) → CCl₃* + Cl*", "surface": "GaAs(111)B-2×2: one As trimer and one rest atom in each 2×2 unit. It is clean. The site is two atoms of one trimer (As and As), which are bare. In the equation, * marks a group on the surface.", "molecules": ["carbon tetrachloride"], "series": [{"series": "dissociative adsorption, as the face changes (reaction: CCl₄(g) → CCl₃* + Cl*; crystal: GaAs; cover of the other sites: none)", "what_changes": "the face", "here": "(111)B-2×2, at two atoms of one trimer (bare As and bare As)"}, {"series": "dissociative adsorption, as the reaction changes (crystal: GaAs; face: (111)B-2×2; cover of the other sites: none; at two atoms of one trimer (bare As and bare As))", "what_changes": "the reaction", "here": "CCl₄(g) → CCl₃* + Cl*"}, {"series": "dissociative adsorption, as the crystal changes (reaction: CCl₄(g) → CCl₃* + Cl*; face: (111)B-2×2; cover of the other sites: none; at two atoms of one trimer (bare As and bare As))", "what_changes": "the crystal", "here": "GaAs"}], "method": {"slab": "The slab has 6 atomic layers, and was built at the bulk's r²SCAN+rVV10 lattice constants. Its lowest two layers are held, as is the underside's ending of H on three dangling bonds in four and AsH₃ on the fourth. The top's reconstruction and cover were chosen, and weren't tested against others. For this record DFT relaxed all but the 45 held atoms of the slab's 102 (Ga₃₆As₄₈H₁₈), in a periodic cell of 13.83 by 13.83 Å at 60° (1.66 nm²) that is 32.5 Å high.", "dft": "Plane-wave PAW DFT in our DFT code, with a cutoff of 510 eV (around which the plane waves fade out), a 2×2 mesh of k-points shifted from Γ by 0.5 and 0.5 of a step, Gaussian smearing of 0.02 eV and a dipole correction. Each gas is one molecule in a box, at the same cutoff. Structures were converged on r²SCAN+rVV10's own forces, to 0.03 eV/Å unless a doubt says otherwise, by our optimiser, in which a learned potential only chooses the next point. Each energy is then a single point with a search for lower electronic states, magnetic ones included. The values in HSE06-D3(BJ), rev-vdW-DF2 and RPBE are such single points on r²SCAN+rVV10's structures, and not those methods' own minima or saddles. RPBE has no dispersion term, so can put a state that dispersion binds, as it does a large adsorbed molecule, far too high.", "search": "Paths were searched with the potential PET-MAD (PET-MAD-S 1.6, learned from r²SCAN without spin), with D3(BJ) added. From 2 choices of reacting atoms it relaxed 94 poses with the bonds half made, tried to climb from 0 of them to saddles, and drove the bonds from 10 other starts, and found 5 paths, repeats included. 4 of the lowest paths were then tried in DFT. The record gives one that runs downhill from the gas if there is one, and otherwise the lowest, preferring those without side reactions. Each saddle has a negative curvature in DFT, and was followed down on both sides. A lower path, or another reaction altogether, may exist. Any barrier between the gas and the path's start wasn't searched for in DFT. For the product, DFT also began from a like step's form, with this step's elements put in and relaxed on a learned potential.", "zero_point_terms": "They are harmonic, from the vibrations of 10 atoms at and around the reacting bonds, with all the others held. Each is for r²SCAN+rVV10's own states, and needn't suit a method whose value is between others.", "warnings": "The optimiser's points go through the program's interface for dynamics, which can warn of a trajectory's energy whenever the search jumps to an unrelated structure. A real change of electronic state at a given structure shows against its single point, and is then listed as a doubt."}, "known_errors": ["This sort of step missed our check against measurements. Against 3 measured activation energies of hydrides' and HCl's sticking on Si(001) and Ge(001), with zero-point terms added and the lowest of our mechanisms for each, r²SCAN+rVV10 was off by 0.33 eV on average (98% of their mean size), and too low in each. On the same structures the error was 0.26 eV (77%) in HSE06-D3(BJ), 0.21 eV (62%) in rev-vdW-DF2, 0.19 eV (57%) in RPBE. An apparent activation energy of sticking is only a rough measure of the saddle's energy from the gas.", "In 94 random steps of this kind, a second search with two to four times the tries found a path more than 0.1 eV lower, or one with no barrier, in 6, where barriers averaged 1.0 eV. Six slower ones hadn't ended, and neither search can find a mechanism that wasn't among its routes.", "On our structures, mostly of non-metals, VASP's single points repeated 133 of r²SCAN+rVV10's barriers to 0.008 eV on average (1% of their mean size), and 159 reaction energies to 0.012 eV (1%). A finer k-mesh moved such values by under 0.01 eV on average (under 1%), and by 0.17 eV at most.", "Energies are electronic ones, extrapolated to no smearing, with no zero-point, thermal or entropy terms and no spin–orbit coupling. They hold for this slab and coverage, and the slab's size wasn't varied for this case."], "doubts": ["Some of these results are doubtful; see the notes after them."], "reacting_bonds": {"site_and_mechanism": "CCl₃ goes to a surface As atom and Cl to the other", "bonds_to_form": ["C103–As98", "Cl104–As97"], "bonds_to_break": ["C103–Cl104"], "bonds_free_to_break_or_stay": ["As97–As98"]}, "outcome": "One saddle was found on the path.", "values": [{"quantity": "barrier"}, {"quantity": "saddle's energy from the gas"}, {"quantity": "reverse barrier"}, {"quantity": "largest rise"}, {"quantity": "adsorption energy", "definition": "The energy of the path's start less that of the reactants apart. It's negative where the gas binds, before it reacts. Only places near the reacting sites were searched.", "eV": {"r²SCAN+rVV10": -0.38, "HSE06-D3(BJ)": -0.52, "rev-vdW-DF2": -0.35, "RPBE": 0.33}, "agreement": "The slab's 3 methods with dispersion agree on the sign, and span 0.17 eV, or 45% of r²SCAN+rVV10's value. RPBE, without dispersion, has the opposite sign to r²SCAN+rVV10.", "zero_point_term_to_add_eV": {"r²SCAN+rVV10": 0.01}}, {"quantity": "reaction energy", "definition": "The energy of the path's end less that of the reactants apart. It's negative where the step releases energy. The product is the minimum in which this path ends, and may not be the lowest.", "eV": {"r²SCAN+rVV10": 0.37, "HSE06-D3(BJ)": 0.24, "rev-vdW-DF2": 0.32, "RPBE": 1.28}, "agreement": "The slab's 3 methods with dispersion agree on the sign, and span 0.13 eV, or 35% of r²SCAN+rVV10's value. RPBE, without dispersion, has the same sign as r²SCAN+rVV10.", "zero_point_term_to_add_eV": {"r²SCAN+rVV10": 0.0}}, {"quantity": "reaction energy to the lowest product found", "definition": "The same equation's energy, to the lowest product found, which DFT relaxed from a form that this or a like step had reached. This case's series take this value. Its route or site, before it relaxed: CCl₃ goes to a surface As atom and Cl to the other. In it As97 is bonded to Cl104, As4 and As99; As98 is bonded to C103, As6 and As99; C103 is bonded to Cl106, Cl105, Cl107 and As98; Cl104 is bonded to As97.", "eV": {"r²SCAN+rVV10": -0.79, "HSE06-D3(BJ)": -1.01, "rev-vdW-DF2": -0.76, "RPBE": 0.3}, "agreement": "The slab's 3 methods with dispersion agree on the sign, and span 0.25 eV, or 32% of r²SCAN+rVV10's value. RPBE, without dispersion, has the opposite sign to r²SCAN+rVV10."}], "notes": ["Where two minima follow each other on the path, the saddle between them wasn't located. They can differ in conformation or in bonding.", "The first search's path had its top at +1.18 eV from the reactants apart in r²SCAN+rVV10, and a saddle at which none of the step's bonds was clearly changing. So the search was repeated from another seed. That gave a path whose saddles and end reach +1.21 eV, and whose last energy, with any further reactions, is +0.37 eV. It was less sound or not clearly better, so this record gives the first. The first's last energy is +0.37 eV.", "HSE06-D3(BJ)'s values are less sure, since the program warned of the saddle (excitonic instability).", "In HSE06-D3(BJ) the total moment of the saddle doesn't fit the number of electrons, since levels are partly filled over the k-points. A state with a gap may lie lower in that method."], "states": {"about": "All of these are r²SCAN+rVV10's, unless a key names another method. An atom's number is its place in the cell, and a bonded neighbour is any atom within about 1.3 times the sum of the covalent radii, which at a saddle can be a mere contact. Energies count from the surface before the step, with any arriving gas far away. An imaginary wavenumber is from DFT's curvature along a direction that the optimiser's model gave, so its size is a lower limit. Bader's charges are left out where their basins were doubtful, and on a slab with covalent bonds between like atoms, where their signs can mislead. Löwdin's are on another scale, and are too positive by the electrons that their orbitals miss, as their mean shows. Atoms' moments are Hirshfeld's. A slab's gap and edges are those of the whole thin slab at its k-points, surface states and underside included, so they aren't the material's own. Those points omit Γ, so they can overstate even the slab's gap, and serve only to compare states. Where a molecule has no bound empty level, its LUMO is a state of its box. The dipole is the whole cell's, and is positive where its positive end is on top.", "in_order": [{"state": "the surface before the step", "is": "a minimum", "lengths_Å": {"As97–As98": 2.48}, "bonded_neighbours_Å": {"As97": "As4 2.45, As98 2.48, As99 2.49", "As98": "As6 2.45, As99 2.48, As97 2.48"}, "loewdin_charges_e": {"As97": 0.08, "As98": 0.08, "mean of all atoms": 0.03}, "gap_eV": {"r²SCAN+rVV10": 1.77, "HSE06-D3(BJ)": 2.16}, "band_edges_from_the_vacuum_eV": {"r²SCAN+rVV10": {"highest_filled": -5.3, "lowest_empty": -3.53}, "HSE06-D3(BJ)": {"highest_filled": -5.48, "lowest_empty": -3.32}}, "dipole_e_Å": -1.54}, {"state": "the arriving gas", "is": "a molecule of CCl₄", "lengths_Å": {"C103–Cl104": 1.77}, "bonded_neighbours_Å": {"C103": "Cl104 1.77, Cl106 1.77, Cl107 1.77, Cl105 1.77", "Cl104": "C103 1.77"}, "loewdin_charges_e": {"C103": 0.1, "Cl104": 0.04, "mean of all atoms": 0.05}, "homo_lumo_gap_eV": {"r²SCAN+rVV10": 5.31, "HSE06-D3(BJ)": 6.55}}, {"state": "the path's start", "is": "a minimum", "energy_eV": -0.38, "lengths_Å": {"C103–As98": 3.88, "Cl104–As97": 5.35, "C103–Cl104": 1.77, "As97–As98": 2.48}, "bonded_neighbours_Å": {"As97": "As4 2.44, As98 2.48, As99 2.49", "As98": "As6 2.45, As97 2.48, As99 2.48", "C103": "Cl106 1.77, Cl104 1.77, Cl107 1.78, Cl105 1.78", "Cl104": "C103 1.77"}, "loewdin_charges_e": {"As97": 0.07, "As98": 0.09, "C103": 0.08, "Cl104": 0.04, "mean of all atoms": 0.03}, "gap_eV": {"r²SCAN+rVV10": 1.76, "HSE06-D3(BJ)": 2.15}, "dipole_e_Å": -1.52}, {"state": "intermediate 1", "is": "a minimum", "energy_eV": -0.37, "lengths_Å": {"C103–As98": 4.04, "Cl104–As97": 5.09, "C103–Cl104": 1.77, "As97–As98": 2.48}}, {"state": "the saddle", "is": "a saddle", "energy_eV": 1.18, "lengths_Å": {"C103–As98": 3.5, "Cl104–As97": 3.21, "C103–Cl104": 3.69, "As97–As98": 2.47}, "angles_deg": {"Cl104–C103–As98": 40, "As97–As98–C103": 155, "C103–Cl104–As97": 115, "As98–As97–Cl104": 50}, "imaginary_wavenumber_per_cm": 79, "bonded_neighbours_Å": {"As97": "As4 2.45, As98 2.47, As99 2.51", "As98": "As97 2.47, As99 2.48, As6 2.79, Cl104 2.47", "C103": "Cl106 1.66, Cl105 1.67, Cl107 1.67", "Cl104": "As98 2.47"}, "loewdin_charges_e": {"As97": 0.12, "As98": 0.25, "C103": -0.05, "Cl104": -0.42, "mean of all atoms": 0.03}, "moments_muB": {"cell": 0.7, "C103": 0.4, "Cl106": 0.11}, "gap_eV": {"r²SCAN+rVV10": 0.0, "HSE06-D3(BJ)": 0.0}, "dipole_e_Å": -1.81}, {"state": "the path's end", "is": "a minimum", "energy_eV": 0.37, "lengths_Å": {"C103–As98": 2.08, "Cl104–As97": 2.76, "C103–Cl104": 3.38, "As97–As98": 2.44}, "bonded_neighbours_Å": {"As97": "As98 2.44, As4 2.54, As99 2.55, Cl104 2.76", "As98": "C103 2.08, As6 2.44, As97 2.44, As99 2.44", "C103": "Cl105 1.75, Cl106 1.75, Cl107 1.79, As98 2.08", "Cl104": "As97 2.76, As99 2.77"}, "loewdin_charges_e": {"As97": 0.26, "As98": 0.44, "C103": -0.06, "Cl104": -0.49, "mean of all atoms": 0.03}, "gap_eV": {"r²SCAN+rVV10": 1.35, "HSE06-D3(BJ)": 1.83}, "dipole_e_Å": -1.97, "other_bonds_since_the_reactants": "As99–Cl104 formed"}]}, "structures": {"about": "Positions in Å of the reacting groups and the atoms that hold them, with the vacuum along +z. The slab is periodic in its plane, so two bonded atoms may be printed a cell apart. The minima and saddles are r²SCAN+rVV10's.", "the path's start": "As4 8.10 2.06 16.15; As6 11.44 3.98 16.21; As97 8.44 2.71 18.47; As98 10.60 3.91 18.52; As99 8.48 5.20 18.51; C103 12.87 5.67 21.13; Cl104 11.49 5.15 22.12; Cl105 12.28 6.69 19.79; Cl106 14.00 6.60 22.12; Cl107 13.70 4.24 20.48", "the saddle": "As4 8.10 2.08 16.19; As6 11.47 3.98 16.44; As97 8.12 2.70 18.56; As98 10.26 3.86 18.95; As99 8.21 5.20 18.60; C103 12.71 5.43 20.89; Cl104 9.38 3.89 21.26; Cl105 12.28 6.56 19.75; Cl106 12.29 5.63 22.49; Cl107 13.59 4.08 20.43", "the path's end": "As4 8.10 2.05 16.24; As6 11.46 3.99 16.10; As97 8.39 2.72 18.66; As98 10.45 3.99 18.32; As99 8.40 5.27 18.66; C103 11.94 3.99 19.78; Cl104 8.82 3.99 21.07; Cl105 11.86 5.45 20.74; Cl106 11.86 2.53 20.73; Cl107 13.46 4.00 18.83"}, "notes_on_the_results": {"doubts": ["Another proposed path, which might be lower, came to nothing in DFT. The path has a hump, at which no saddle was found.", "In the saddle the total moment doesn't fit the number of electrons, since levels are partly filled. That is no true spin state of one reacting site.", "At the saddle none of the step's own bonds is clearly forming or breaking: each is either well beyond a bond's length or little changed by the unstable mode, in which Cl106 moves most. So it's either a very loose saddle or that of another motion on the way, such as a group's turning. Values that rest on it are this path's, and a better path may lie lower.", "The single point of the saddle, whose energy is the one used, lies 0.22 eV below the run that made its structure, so the two are probably in different electronic states."]}, "run_times": ["relaxations with the learned potential PET-MAD and D3(BJ) (102 atoms): 36 s on 8 vCPUs (Intel Xeon).", "search for the step's paths with the learned potential PET-MAD and D3(BJ), 2 runs (107 atoms): 2,876 to 3,863 s each on 16 vCPUs (AMD EPYC).", "r²SCAN+rVV10 relaxation in our DFT code, with the learned potential PET-MAD choosing the steps, 9 runs (102 to 107 atoms): 199 to 569 s each on 16 vCPUs (AMD EPYC, AMD EPYC 9755, Intel Xeon, Intel Xeon 6975P-C).", "r²SCAN+rVV10 single point in our DFT code, with a search for lower electronic states, 19 runs (102 to 107 atoms): 234 to 2,519 s each on 16 vCPUs (AMD EPYC, AMD EPYC 9755, Intel Xeon, Intel Xeon 6975P-C, Intel Xeon Platinum 8488C).", "r²SCAN+rVV10 relaxation of a molecule in our DFT code, with the learned potential PET-MAD choosing the steps (5 atoms): 31 s on 8 vCPUs (Intel Xeon).", "r²SCAN+rVV10 single point of a molecule in our DFT code, with a search for lower electronic states (5 atoms): 38 s on 8 vCPUs (Intel Xeon).", "r²SCAN+rVV10 search for saddles and their ends in our DFT code, with the learned potential PET-MAD choosing the steps, 2 runs (107 atoms): 29,310 to 40,089 s each on 16 vCPUs (AMD EPYC, Intel Xeon).", "r²SCAN+rVV10 search for saddles and their ends in our DFT code, with the learned potential PET-MAD choosing the steps, 2 runs (107 atoms): 46,217 to 54,385 s each on 32 vCPUs (AMD EPYC, Intel Xeon Platinum 8488C).", "rev-vdW-DF2 single point in our DFT code, with a search for lower electronic states, 2 runs (102 to 107 atoms): 156 to 363 s each on 16 vCPUs (AMD EPYC, AMD EPYC 9755).", "RPBE single point in our DFT code, with a search for lower electronic states, 2 runs (102 to 107 atoms): 227 to 261 s each on 16 vCPUs (Intel Xeon, Intel Xeon 6975P-C).", "HSE06-D3(BJ) single point in our DFT code, with a search for lower electronic states, 2 runs (102 to 107 atoms): 36 to 38 s each on one H100.", "ωB97M-V single point in our DFT code, with a search for lower electronic states (107 atoms): 131 s on one H100.", "rev-vdW-DF2 single point of a molecule in our DFT code, with a search for lower electronic states (5 atoms): 46 s on 8 vCPUs (Intel Xeon).", "RPBE single point of a molecule in our DFT code, with a search for lower electronic states (5 atoms): 25 s on 8 vCPUs (Intel Xeon).", "HSE06-D3(BJ) single point of a molecule in our DFT code, with a search for lower electronic states (5 atoms): 46 s on 8 vCPUs (Intel Xeon).", "rev-vdW-DF2 single points on 3 structures in our DFT code, with a search for lower electronic states (107 atoms): 511 s on 32 vCPUs (AMD EPYC).", "RPBE single points on 3 structures in our DFT code, with a search for lower electronic states (107 atoms): 413 s on 32 vCPUs (AMD EPYC).", "HSE06-D3(BJ) single points on 3 structures in our DFT code, with a search for lower electronic states (107 atoms): 164 s on one H100.", "r²SCAN+rVV10 force constants by finite differences in our DFT code, 8 runs (102 to 107 atoms): 769 to 2,859 s each on 16 vCPUs (AMD EPYC, Intel Xeon).", "r²SCAN+rVV10 force constants by finite differences in our DFT code (5 atoms): 193 s on 8 vCPUs (Intel Xeon).", "r²SCAN+rVV10 relaxation in our DFT code, with the learned potential PET-MAD choosing the steps (107 atoms): 554 s on 32 vCPUs (AMD EPYC).", "r²SCAN+rVV10 single point in our DFT code, with a search for lower electronic states (107 atoms): 766 s on 32 vCPUs (AMD EPYC 9755).", "rev-vdW-DF2 single points on 4 structures in our DFT code, with a search for lower electronic states (107 atoms): 1,501 s on 32 vCPUs (AMD EPYC 9755).", "RPBE single points on 4 structures in our DFT code, with a search for lower electronic states (107 atoms): 1,223 s on 32 vCPUs (AMD EPYC 9755).", "HSE06-D3(BJ) single points on 4 structures in our DFT code, with a search for lower electronic states (107 atoms): 154 s on one H100."]}